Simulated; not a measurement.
{"formula": "NpAl4", "space_group": "Imma", "property": "electric field gradients and quadrupole couplings", "method": {"name": "r²SCAN", "program": "dft", "known_error": "In our tests on 74 crystals, none a known magnet or with a U, 83 quadrupole couplings lay typically 10% from the measured ones, but small ones can be far off, and in four salts with nearly degenerate d orbitals Fe's Mössbauer splittings were mostly 1.6 to 3 times too large."}, "notes": ["The gradients are for atoms at rest. Vzz is the tensor's principal value of largest size. A coupling is the size of eQVzz/h, for the isotope's tabulated quadrupole moment Q (Stone, IAEA, INDC(NDS)-0833, 2021). A site's number counts its element's sites in the structure's order.", "Spin–orbit coupling is left out, which can move the gradients at and beside Np. In our tests it moved some heavy elements' by next to nothing, and Bi's in Bi₂Se₃ by over half.", "The gradients are those of the magnetic state, whose order, uneven filling of the orbitals or slight distortion can give a site a gradient or an asymmetry that the structure's symmetry forbids. Where it makes a site's atoms differ, the largest is given. An NQR line leaves out the hyperfine field of that order, which would split it.", "The remaining notes are on the crystal's structure and ground state.", "A partly filled 5f shell has several states in r²SCAN, and a calculation can end in one that is up to 0.1 eV per atom above the lowest, with another gap and another ranking of the magnetic orders. In our tests, r²SCAN's volumes for metals with moments on uranium, plutonium or americium ran from 6% too small to 15% too large.", "The ground state's moments on neptunium are the spins alone, without the orbital moments that spin–orbit coupling brings. The real moments on neptunium, and their order, may be quite different, and in many such metals they vanish.", "DFT can miss strong correlation in the 5f bands of neptunium, so the real states at the Fermi level may be quite different.", "r²SCAN can give a metal moments that are too large, or that the real one lacks, and can choose the wrong order."], "caution": "Some of these results are doubtful; see the notes after them.", "structure": {"cell": {"a": 4.4, "b": 6.276, "c": 13.759}, "sites": [["Np", "4e", 0, 0.25, 0.3882], ["Al", "4a", 0, 0, 0], ["Al", "4e", 0, 0.25, 0.6136], ["Al", "8h", 0, 0.0332, 0.8017]], "relaxed_in": "r²SCAN", "starting_structure": "a calculated one from the Materials Project"}, "values": {"sites": {"Np": {"Vzz_1e21_V_per_m2": null}, "Al1": {"Vzz_1e21_V_per_m2": 2.35, "asymmetry": 0.68, "Vzz_axis": "at 51° to its shortest bond (to Al)", "isotope": "27Al", "quadrupole_coupling_size_MHz": 8.33, "highest_NQR_line_MHz": 2.32}, "Al2": {"Vzz_1e21_V_per_m2": -1.21, "asymmetry": 0.97, "Vzz_axis": "along b (towards a neighbouring Np)", "isotope": "27Al", "quadrupole_coupling_size_MHz": 4.29, "highest_NQR_line_MHz": 1.14}, "Al3": {"Vzz_1e21_V_per_m2": 0.4, "asymmetry": 0.23, "Vzz_axis": "towards a neighbouring Al", "isotope": "27Al", "quadrupole_coupling_size_MHz": 1.43, "highest_NQR_line_MHz": 0.425}}}, "ground_state": {"method": "r²SCAN", "program": "dft", "energy_above_hull_meV_per_atom": 0, "magnetic_order": "antiferromagnetic"}, "notes_on_the_results": {"notes": ["In 10²¹ V/m², Vzz comes out as −4.92 (asymmetry 0.07) at Np. That isn't given as a value, since the f shell may be partly filled, and this calculation can't be relied on for which of its orbitals are filled.", "By Löwdin's projections, Al1's p orbital along the axis of Vzz holds 0.58 electrons, and the two across it 0.69 each on average; Al2's p orbital along the axis of Vzz holds 0.68 electrons, and the two across it 0.64 each on average; Al3's p orbital along the axis of Vzz holds 0.69 electrons, and the two across it 0.70 each on average. These counts move charge from anions to cations, so they compare only between sites with like neighbours, and to about 0.03 electron. In our tests an imbalance of under 0.2 electron followed the gradient poorly.", "Where the asymmetry is near 1, Vzz's sign and axis say little.", "The remaining notes are on the crystal's structure and ground state.", "Learned potentials relaxed some other structures of this formula and put them higher, and DFT didn't calculate them, so one may still be lower.", "Against the structure on which the magnetic orders were first compared, the lowest one's relaxation strains the crystal by up to 1.0%.", "Spin–orbit coupling takes the ground state's density of states at the Fermi level from 0.28 to 0.22 per eV per atom."]}, "run_times": {"this_property": ["r²SCAN single point with electric field gradients, with its SCF unconverged, 2 runs (20 atoms, spin-polarised): 11 min (294 k-points) and 21 min (576 k-points) on 16 vCPUs (AMD EPYC).", "r²SCAN single point with electric field gradients, 2 runs (20 atoms, spin-polarised): 12 min (294 k-points) and 16 min (576 k-points) on 32 vCPUs (AMD EPYC).", "r²SCAN single point, with its SCF unconverged (20 atoms, 288 k-points, spin-polarised): 12 min on 16 vCPUs (AMD EPYC).", "r²SCAN single point (20 atoms, 288 k-points, spin-polarised): 9.1 min on 32 vCPUs (AMD EPYC).", "Together these used 31 vCPU-hours."]}}